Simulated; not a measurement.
{"material": "amorphous P₁O₂.₁₄N₀.₂₄ on 4H-SiC", "family": "amorphous insulators on GaN and silicon carbide", "design": {"channel": "4H-SiC", "host": "P", "guest": null, "share": 0.4, "nitrogen": 0.1}, "what": "one periodic stack of amorphous P₁O₂.₁₄N₀.₂₄ and 4H-SiC(0001), with two interfaces", "formula": "C120H24N9O76P31Si120", "method": "Quenched from the melt with the learned potential PET-MAD, and partly relaxed in r²SCAN with the channel's inner planes held. The barriers use this stack's line-up, HSE06 edges for the channel, and dielectric-dependent PBE0 edges for the vibrating glass. The channel is two mirrored halves, whose backs are capped with hydrogen and face each other across a gap.", "check_against_measurements": {"summary": "Barriers for holes were compared with 18 photoemission values from three groups, mostly of simple oxides on GaN. A change of insulator within one group's values was 0.63 eV off, against 1.03 eV for predicting no change, but among the metal oxides alone it was hardly better than predicting no change. Barriers for electrons failed the same check (1.6 eV off, no better than no change), and oxynitrides, the interface's own dipole and the other properties are unchecked.", "properties": {"barrier for holes": {"bar": "missed, with an error in a change of 0.63 eV, where 0.5 was allowed and predicting no change gives 1.03", "least_change_taken_as_resolved": "0.65 eV"}}, "failed": {"barrier for electrons": "an error in a change of 1.63 eV, against a bar of 0.50 and 1.60 for predicting no change"}}, "known_limit": "Against 12 measured cases on GaN and SiC, ten of this method's conduction edges were within about 0.8 eV, as often high as low. MgO's was about 3 eV too low, and that of an oxide of Al and Ti 1.5 eV too high. So a change in the barrier for electrons between insulators was no better than predicting none.", "caveats": ["By our own rule, a cell is partly crystallised if its cations' strongest Bragg peak is over half a perfect crystal's. Glassy ones have 0.15 to 0.4 of it, and some lie between.", "The hybrid's gaps of these glasses can miss those of real films by about 2 eV either way. Silica's is 9.9 eV against a measured 8.9 (Afanas'ev and Stesmans, 2000), and MgO's barriers on GaN are 2.3 eV for holes and 0.1 for electrons, against a measured 1.2 and 2.8 (Supardan and colleagues, 2019)."], "quench_ps": 13.8, "partly_crystallised": false, "strongest_bragg_peak_of_the_cations": 0.362, "barriers_ev": {"electrons": 3.336, "holes": 2.203}, "r2scan_gap_at_one_k_point_ev": 2.093, "largest_force_left_ev_angstrom": 0.544, "structure_from_learned_potential": {"lattice_angstrom": [[9.228, 5.328, 0.0], [-9.228, 5.328, 0.0], [0.0, 0.0, 48.176]], "sites_fractional": [["Si", 0.9973, 0.4983, 0.5672], ["Si", 0.1718, 0.8312, 0.5712], ["Si", 0.9985, 0.0041, 0.5692], ["Si", 0.1653, 0.3443, 0.5691], ["Si", 0.3381, 0.6727, 0.5674], ["Si", 0.3267, 0.1661, 0.5759], ["Si", 0.5052, 0.5032, 0.5688], ["Si", 0.6675, 0.8327, 0.5667], ["Si", 0.5056, 0.006, 0.5673], ["Si", 0.6662, 0.3288, 0.5679], ["Si", 0.8314, 0.6704, 0.5684], ["Si", 0.8287, 0.1653, 0.5667], ["C", 0.1669, 0.6653, 0.5553], ["C", 0.3349, 0.0023, 0.5579], ["C", 0.1676, 0.1744, 0.5584], ["C", 0.3372, 0.5039, 0.5562], ["C", 0.5034, 0.8377, 0.5549], ["C", 0.4993, 0.3322, 0.5569], ["C", 0.6671, 0.6674, 0.554], ["C", 0.8334, 0.0004, 0.5551], ["C", 0.6676, 0.1681, 0.553], ["C", 0.8321, 0.5023, 0.5565], ["C", 0.004, 0.8358, 0.5577], ["C", 0.9971, 0.3326, 0.5548], ["Si", 0.1667, 0.6667, 0.5164], ["Si", 0.3332, 0.0013, 0.5178], ["Si", 0.1681, 0.1686, 0.5178], ["Si", 0.334, 0.5002, 0.5167], ["Si", 0.5005, 0.8342, 0.516], ["Si", 0.4992, 0.3322, 0.5175], ["Si", 0.6664, 0.6661, 0.5158], ["Si", 0.8335, 0.0, 0.5161], ["Si", 0.6664, 0.1668, 0.5152], ["Si", 0.8326, 0.5004, 0.5166], ["Si", 0.0014, 0.8339, 0.5174], ["Si", 0.9997, 0.3329, 0.516], ["C", 0.1667, 0.5, 0.5036], ["C", 0.3333, 0.8333, 0.5036], ["C", 0.1667, 1.0, 0.5036], ["C", 0.3333, 0.3333, 0.5036], ["C", 0.5, 0.6667, 0.5036], ["C", 0.5, 0.1667, 0.5036], ["C", 0.6667, 0.5, 0.5036], ["C", 0.8333, 0.8333, 0.5036], ["C", 0.6667, 1.0, 0.5036], ["C", 0.8333, 0.3333, 0.5036], ["C", 0.0, 0.6667, 0.5036], ["C", 0.0, 0.1667, 0.5036], ["Si", 0.1667, 0.5, 0.4643], ["Si", 0.3333, 0.8333, 0.4643], ["Si", 0.1667, 1.0, 0.4643], ["Si", 0.3333, 0.3333, 0.4643], ["Si", 0.5, 0.6667, 0.4643], ["Si", 0.5, 0.1667, 0.4643], ["Si", 0.6667, 0.5, 0.4643], ["Si", 0.8333, 0.8333, 0.4643], ["Si", 0.6667, 1.0, 0.4643], ["Si", 0.8333, 0.3333, 0.4643], ["Si", 0.0, 0.6667, 0.4643], ["Si", 0.0, 0.1667, 0.4643], ["C", 0.1667, 0.6667, 0.4512], ["C", 0.3333, 0.0, 0.4512], ["C", 0.1667, 0.1667, 0.4512], ["C", 0.3333, 0.5, 0.4512], ["C", 0.5, 0.8333, 0.4512], ["C", 0.5, 0.3333, 0.4512], ["C", 0.6667, 0.6667, 0.4512], ["C", 0.8333, 0.0, 0.4512], ["C", 0.6667, 0.1667, 0.4512], ["C", 0.8333, 0.5, 0.4512], ["C", 0.0, 0.8333, 0.4512], ["C", 0.0, 0.3333, 0.4512], ["Si", 0.1667, 0.6667, 0.412], ["Si", 0.3333, 0.0, 0.412], ["Si", 0.1667, 0.1667, 0.412], ["Si", 0.3333, 0.5, 0.412], ["Si", 0.5, 0.8333, 0.412], ["Si", 0.5, 0.3333, 0.412], ["Si", 0.6667, 0.6667, 0.412], ["Si", 0.8333, 0.0, 0.412], ["Si", 0.6667, 0.1667, 0.412], ["Si", 0.8333, 0.5, 0.412], ["Si", 0.0, 0.8333, 0.412], ["Si", 0.0, 0.3333, 0.412], ["C", 1.0, 0.5, 0.3991], ["C", 0.1667, 0.8333, 0.3991], ["C", 0.0, 0.0, 0.3991], ["C", 0.1667, 0.3333, 0.3991], ["C", 0.3333, 0.6667, 0.3991], ["C", 0.3333, 0.1667, 0.3991], ["C", 0.5, 0.5, 0.3991], ["C", 0.6667, 0.8333, 0.3991], ["C", 0.5, 1.0, 0.3991], ["C", 0.6667, 0.3333, 0.3991], ["C", 0.8333, 0.6667, 0.3991], ["C", 0.8333, 0.1667, 0.3991], ["Si", 1.0, 0.5, 0.3598], ["Si", 0.1667, 0.8333, 0.3598], ["Si", 0.0, 0.0, 0.3598], ["Si", 0.1667, 0.3333, 0.3598], ["Si", 0.3333, 0.6667, 0.3598], ["Si", 0.3333, 0.1667, 0.3598], ["Si", 0.5, 0.5, 0.3598], ["Si", 0.6667, 0.8333, 0.3598], ["Si", 0.5, 1.0, 0.3598], ["Si", 0.6667, 0.3333, 0.3598], ["Si", 0.8333, 0.6667, 0.3598], ["Si", 0.8333, 0.1667, 0.3598], ["C", 0.1667, 0.6667, 0.3467], ["C", 0.3333, 0.0, 0.3467], ["C", 0.1667, 0.1667, 0.3467], ["C", 0.3333, 0.5, 0.3467], ["C", 0.5, 0.8333, 0.3467], ["C", 0.5, 0.3333, 0.3467], ["C", 0.6667, 0.6667, 0.3467], ["C", 0.8333, 0.0, 0.3467], ["C", 0.6667, 0.1667, 0.3467], ["C", 0.8333, 0.5, 0.3467], ["C", 0.0, 0.8333, 0.3467], ["C", 0.0, 0.3333, 0.3467], ["H", 0.1667, 0.6667, 0.3245], ["H", 0.3333, 0.0, 0.3245], ["H", 0.1667, 0.1667, 0.3245], ["H", 0.3333, 0.5, 0.3245], ["H", 0.5, 0.8333, 0.3245], ["H", 0.5, 0.3333, 0.3245], ["H", 0.6667, 0.6667, 0.3245], ["H", 0.8333, 0.0, 0.3245], ["H", 0.6667, 0.1667, 0.3245], ["H", 0.8333, 0.5, 0.3245], ["H", 0.0, 0.8333, 0.3245], ["H", 0.0, 0.3333, 0.3245], ["Si", 0.9988, 0.4998, 0.0013], ["Si", 0.1624, 0.8283, 0.9992], ["Si", 0.0002, 0.0034, 0.9997], ["Si", 0.1655, 0.3304, 0.9987], ["Si", 0.3382, 0.6691, 0.0002], ["Si", 0.3362, 0.1701, 0.0003], ["Si", 0.499, 0.4944, 0.0003], ["Si", 0.6638, 0.8337, 0.0008], ["Si", 0.5007, 0.9947, 0.9999], ["Si", 0.6624, 0.3322, 0.0007], ["Si", 0.8338, 0.6653, 0.0007], ["Si", 0.8373, 0.1662, 0.9997], ["C", 0.1681, 0.6664, 0.0127], ["C", 0.3317, 0.9971, 0.0108], ["C", 0.168, 0.1652, 0.0134], ["C", 0.3334, 0.4991, 0.0118], ["C", 0.5001, 0.8327, 0.0149], ["C", 0.4995, 0.332, 0.015], ["C", 0.6665, 0.6656, 0.0118], ["C", 0.8325, 0.9984, 0.0134], ["C", 0.6672, 0.1654, 0.0115], ["C", 0.8311, 0.4983, 0.0136], ["C", 0.9997, 0.8342, 0.0123], ["C", 0.0, 0.3345, 0.0131], ["Si", 0.1673, 0.6668, 0.0523], ["Si", 0.3326, 0.9991, 0.0517], ["Si", 0.167, 0.1666, 0.0522], ["Si", 0.333, 0.4995, 0.0518], ["Si", 0.5001, 0.8334, 0.0531], ["Si", 0.4996, 0.3332, 0.0531], ["Si", 0.6666, 0.6664, 0.0521], ["Si", 0.8333, 0.9999, 0.0524], ["Si", 0.667, 0.1663, 0.0518], ["Si", 0.8325, 0.4994, 0.0527], ["Si", 0.0003, 0.8341, 0.0521], ["Si", 0.0001, 0.3336, 0.0522], ["C", 0.1667, 0.5, 0.0652], ["C", 0.3333, 0.8333, 0.0652], ["C", 0.1667, 1.0, 0.0652], ["C", 0.3333, 0.3333, 0.0652], ["C", 0.5, 0.6667, 0.0652], ["C", 0.5, 0.1667, 0.0652], ["C", 0.6667, 0.5, 0.0652], ["C", 0.8333, 0.8333, 0.0652], ["C", 0.6667, 1.0, 0.0652], ["C", 0.8333, 0.3333, 0.0652], ["C", 0.0, 0.6667, 0.0652], ["C", 0.0, 0.1667, 0.0652], ["Si", 0.1667, 0.5, 0.1045], ["Si", 0.3333, 0.8333, 0.1045], ["Si", 0.1667, 1.0, 0.1045], ["Si", 0.3333, 0.3333, 0.1045], ["Si", 0.5, 0.6667, 0.1045], ["Si", 0.5, 0.1667, 0.1045], ["Si", 0.6667, 0.5, 0.1045], ["Si", 0.8333, 0.8333, 0.1045], ["Si", 0.6667, 1.0, 0.1045], ["Si", 0.8333, 0.3333, 0.1045], ["Si", 0.0, 0.6667, 0.1045], ["Si", 0.0, 0.1667, 0.1045], ["C", 0.1667, 0.6667, 0.1176], ["C", 0.3333, 0.0, 0.1176], ["C", 0.1667, 0.1667, 0.1176], ["C", 0.3333, 0.5, 0.1176], ["C", 0.5, 0.8333, 0.1176], ["C", 0.5, 0.3333, 0.1176], ["C", 0.6667, 0.6667, 0.1176], ["C", 0.8333, 0.0, 0.1176], ["C", 0.6667, 0.1667, 0.1176], ["C", 0.8333, 0.5, 0.1176], ["C", 0.0, 0.8333, 0.1176], ["C", 0.0, 0.3333, 0.1176], ["Si", 0.1667, 0.6667, 0.1568], ["Si", 0.3333, 0.0, 0.1568], ["Si", 0.1667, 0.1667, 0.1568], ["Si", 0.3333, 0.5, 0.1568], ["Si", 0.5, 0.8333, 0.1568], ["Si", 0.5, 0.3333, 0.1568], ["Si", 0.6667, 0.6667, 0.1568], ["Si", 0.8333, 0.0, 0.1568], ["Si", 0.6667, 0.1667, 0.1568], ["Si", 0.8333, 0.5, 0.1568], ["Si", 0.0, 0.8333, 0.1568], ["Si", 0.0, 0.3333, 0.1568], ["C", 1.0, 0.5, 0.1697], ["C", 0.1667, 0.8333, 0.1697], ["C", 0.0, 0.0, 0.1697], ["C", 0.1667, 0.3333, 0.1697], ["C", 0.3333, 0.6667, 0.1697], ["C", 0.3333, 0.1667, 0.1697], ["C", 0.5, 0.5, 0.1697], ["C", 0.6667, 0.8333, 0.1697], ["C", 0.5, 1.0, 0.1697], ["C", 0.6667, 0.3333, 0.1697], ["C", 0.8333, 0.6667, 0.1697], ["C", 0.8333, 0.1667, 0.1697], ["Si", 1.0, 0.5, 0.2091], ["Si", 0.1667, 0.8333, 0.2091], ["Si", 0.0, 0.0, 0.2091], ["Si", 0.1667, 0.3333, 0.2091], ["Si", 0.3333, 0.6667, 0.2091], ["Si", 0.3333, 0.1667, 0.2091], ["Si", 0.5, 0.5, 0.2091], ["Si", 0.6667, 0.8333, 0.2091], ["Si", 0.5, 1.0, 0.2091], ["Si", 0.6667, 0.3333, 0.2091], ["Si", 0.8333, 0.6667, 0.2091], ["Si", 0.8333, 0.1667, 0.2091], ["C", 0.1667, 0.6667, 0.2221], ["C", 0.3333, 0.0, 0.2221], ["C", 0.1667, 0.1667, 0.2221], ["C", 0.3333, 0.5, 0.2221], ["C", 0.5, 0.8333, 0.2221], ["C", 0.5, 0.3333, 0.2221], ["C", 0.6667, 0.6667, 0.2221], ["C", 0.8333, 0.0, 0.2221], ["C", 0.6667, 0.1667, 0.2221], ["C", 0.8333, 0.5, 0.2221], ["C", 0.0, 0.8333, 0.2221], ["C", 0.0, 0.3333, 0.2221], ["H", 0.1667, 0.6667, 0.2444], ["H", 0.3333, 0.0, 0.2444], ["H", 0.1667, 0.1667, 0.2444], ["H", 0.3333, 0.5, 0.2444], ["H", 0.5, 0.8333, 0.2444], ["H", 0.5, 0.3333, 0.2444], ["H", 0.6667, 0.6667, 0.2444], ["H", 0.8333, 0.0, 0.2444], ["H", 0.6667, 0.1667, 0.2444], ["H", 0.8333, 0.5, 0.2444], ["H", 0.0, 0.8333, 0.2444], ["H", 0.0, 0.3333, 0.2444], ["O", 0.5029, 0.9687, 0.9661], ["O", 0.1717, 0.5834, 0.6362], ["O", 0.1421, 0.7716, 0.7401], ["P", 0.0492, 0.8493, 0.7428], ["P", 0.9875, 0.291, 0.9079], ["P", 0.5729, 0.5498, 0.7758], ["N", 0.9997, 0.7832, 0.8804], ["O", 0.8549, 0.3617, 0.7901], ["P", 0.7997, 0.3669, 0.76], ["O", 0.9065, 0.1383, 0.6823], ["O", 0.6283, 0.9037, 0.7718], ["N", 0.684, 0.1015, 0.8054], ["P", 0.0912, 0.0083, 0.6236], ["P", 0.0347, 0.6543, 0.8899], ["N", 0.1366, 0.0439, 0.8534], ["O", 0.3655, 0.6979, 0.9665], ["O", 0.6709, 0.1531, 0.6455], ["P", 0.5022, 0.7584, 0.759], ["O", 0.6305, 0.2851, 0.7618], ["O", 0.3677, 0.1955, 0.9666], ["O", 0.2035, 0.2515, 0.8172], ["O", 0.8924, 0.7461, 0.7294], ["O", 0.6906, 0.713, 0.6463], ["N", 0.927, 0.5141, 0.8724], ["P", 0.4808, 0.3942, 0.6266], ["O", 0.1736, 0.3152, 0.6825], ["O", 0.9907, 0.5246, 0.9672], ["P", 0.008, 0.1699, 0.9528], ["P", 0.8467, 0.7299, 0.6978], ["P", 0.8248, 0.9877, 0.695], ["O", 0.8026, 0.1563, 0.6005], ["O", 0.2088, 0.0314, 0.6013], ["O", 0.5808, 0.4835, 0.7443], ["O", 0.8106, 0.012, 0.7269], ["N", 0.1468, 0.3036, 0.9649], ["O", 0.8603, 0.1604, 0.9662], ["P", 0.7392, 0.9976, 0.7964], ["P", 0.2722, 0.7416, 0.6232], ["P", 0.0696, 0.4322, 0.622], ["N", 0.4676, 0.6154, 0.7726], ["O", 0.7146, 0.6341, 0.7885], ["O", 0.9934, 0.0203, 0.9656], ["P", 0.7512, 0.2611, 0.8153], ["O", 0.3526, 0.3913, 0.6457], ["P", 0.9087, 0.3615, 0.8702], ["N", 0.9843, 0.1524, 0.9203], ["O", 0.0051, 0.8318, 0.775], ["O", 0.3844, 0.2013, 0.7416], ["O", 0.8564, 0.6625, 0.9661], ["O", 0.1888, 0.7046, 0.8924], ["N", 0.202, 0.7771, 0.7923], ["O", 0.3119, 0.1768, 0.6783], ["O", 0.355, 0.6982, 0.6011], ["O", 0.1437, 0.5475, 0.761], ["O", 0.5619, 0.7782, 0.7282], ["O", 0.1097, 0.995, 0.7321], ["O", 0.6752, 0.2982, 0.6013], ["P", 0.0338, 0.2966, 0.6952], ["O", 0.7881, 0.9217, 0.8142], ["O", 0.3914, 0.2673, 0.6061], ["O", 0.6688, 0.8135, 0.6006], ["O", 0.8116, 0.6815, 0.6024], ["O", 0.4311, 0.6391, 0.684], ["O", 0.0419, 0.4244, 0.9241], ["O", 0.8122, 0.2373, 0.7433], ["P", 0.504, 0.832, 0.9519], ["O", 0.5052, 0.3345, 0.9223], ["O", 0.3753, 0.7889, 0.7552], ["P", 0.6805, 0.6899, 0.6165], ["O", 0.9873, 0.3228, 0.6427], ["O", 0.8713, 0.5028, 0.7455], ["O", 0.8611, 0.2967, 0.8396], ["O", 0.9635, 0.639, 0.9228], ["P", 0.5437, 0.3074, 0.8489], ["O", 0.8966, 0.657, 0.6799], ["O", 0.6397, 0.3349, 0.9668], ["O", 0.0459, 0.3397, 0.8752], ["O", 0.9728, 0.0059, 0.6032], ["O", 0.5419, 0.4428, 0.8494], ["P", 0.2358, 0.1432, 0.8275], ["O", 0.1338, 0.1578, 0.6398], ["O", 0.2081, 0.0231, 0.8022], ["O", 0.0389, 0.2397, 0.7278], ["O", 0.5952, 0.2387, 0.8686], ["O", 0.1279, 0.7943, 0.9644], ["O", 0.8966, 0.1032, 0.774], ["O", 0.6384, 0.8312, 0.967], ["O", 0.0448, 0.8869, 0.6423], ["P", 0.057, 0.8798, 0.8554], ["O", 0.0264, 0.796, 0.8263], ["O", 0.8238, 0.2498, 0.8941], ["O", 0.5032, 0.4696, 0.9666], ["O", 0.1738, 0.7781, 0.604], ["O", 0.9833, 0.4748, 0.6012], ["P", 0.2514, 0.2489, 0.6627], ["O", 0.6507, 0.3207, 0.8194], ["P", 0.6701, 0.16, 0.6157], ["P", 0.8975, 0.1561, 0.745], ["P", 0.1191, 0.8574, 0.7987], ["O", 0.3927, 0.1782, 0.8345], ["O", 0.4763, 0.3794, 0.7849], ["P", 0.9883, 0.6551, 0.9535], ["O", 0.5096, 0.8328, 0.9222], ["O", 0.1614, 0.3871, 0.6024], ["O", 0.6777, 0.672, 0.7004], ["O", 0.9045, 0.9041, 0.6903], ["O", 0.3585, 0.8466, 0.644], ["O", 0.5934, 0.3974, 0.6438], ["O", 0.9985, 0.4099, 0.6968], ["P", 0.2021, 0.7025, 0.7639], ["P", 0.5017, 0.3213, 0.7558], ["N", 0.534, 0.5357, 0.6051], ["P", 0.5668, 0.7286, 0.6977], ["P", 0.5023, 0.3333, 0.9521], ["O", 0.5324, 0.0284, 0.601], ["O", 0.6678, 0.8947, 0.6849]]}, "structure_after_r2scan": {"lattice_angstrom": [[9.228, 5.328, 0.0], [-9.228, 5.328, 0.0], [0.0, 0.0, 48.176]], "sites_fractional": [["Si", 0.9966, 0.4967, 0.5675], ["Si", 0.1702, 0.8301, 0.5716], ["Si", 0.9968, 0.0017, 0.5693], ["Si", 0.1643, 0.3418, 0.5689], ["Si", 0.3369, 0.6715, 0.5674], ["Si", 0.3249, 0.1644, 0.5757], ["Si", 0.5034, 0.5017, 0.5689], ["Si", 0.6661, 0.8311, 0.567], ["Si", 0.5042, 0.0044, 0.5673], ["Si", 0.6649, 0.3276, 0.5679], ["Si", 0.8301, 0.6687, 0.5687], ["Si", 0.8277, 0.164, 0.5668], ["C", 0.1656, 0.6641, 0.5555], ["C", 0.3337, 0.0009, 0.558], ["C", 0.1659, 0.1721, 0.5584], ["C", 0.3358, 0.5025, 0.5563], ["C", 0.5025, 0.8364, 0.555], ["C", 0.4982, 0.3309, 0.5571], ["C", 0.6661, 0.6662, 0.5542], ["C", 0.832, 0.9991, 0.5553], ["C", 0.6665, 0.1669, 0.5531], ["C", 0.8315, 0.501, 0.5568], ["C", 0.0025, 0.8339, 0.5578], ["C", 0.9962, 0.3312, 0.5549], ["Si", 0.1665, 0.6663, 0.5165], ["Si", 0.3332, 0.0008, 0.5178], ["Si", 0.1677, 0.1682, 0.5178], ["Si", 0.3339, 0.5001, 0.5167], ["Si", 0.5006, 0.8341, 0.5161], ["Si", 0.4994, 0.3323, 0.5175], ["Si", 0.6663, 0.6659, 0.5159], ["Si", 0.8332, 0.9998, 0.5163], ["Si", 0.6662, 0.1666, 0.5154], ["Si", 0.8326, 0.5003, 0.5168], ["Si", 0.0011, 0.8333, 0.5174], ["Si", 0.9994, 0.3326, 0.5161], ["C", 0.1667, 0.5, 0.5036], ["C", 0.3333, 0.8333, 0.5036], ["C", 0.1667, 1.0, 0.5036], ["C", 0.3333, 0.3333, 0.5036], ["C", 0.5, 0.6667, 0.5036], ["C", 0.5, 0.1667, 0.5036], ["C", 0.6667, 0.5, 0.5036], ["C", 0.8333, 0.8333, 0.5036], ["C", 0.6667, 1.0, 0.5036], ["C", 0.8333, 0.3333, 0.5036], ["C", 0.0, 0.6667, 0.5036], ["C", 0.0, 0.1667, 0.5036], ["Si", 0.1667, 0.5, 0.4643], ["Si", 0.3333, 0.8333, 0.4643], ["Si", 0.1667, 1.0, 0.4643], ["Si", 0.3333, 0.3333, 0.4643], ["Si", 0.5, 0.6667, 0.4643], ["Si", 0.5, 0.1667, 0.4643], ["Si", 0.6667, 0.5, 0.4643], ["Si", 0.8333, 0.8333, 0.4643], ["Si", 0.6667, 1.0, 0.4643], ["Si", 0.8333, 0.3333, 0.4643], ["Si", 0.0, 0.6667, 0.4643], ["Si", 0.0, 0.1667, 0.4643], ["C", 0.1667, 0.6667, 0.4512], ["C", 0.3333, 0.0, 0.4512], ["C", 0.1667, 0.1667, 0.4512], ["C", 0.3333, 0.5, 0.4512], ["C", 0.5, 0.8333, 0.4512], ["C", 0.5, 0.3333, 0.4512], ["C", 0.6667, 0.6667, 0.4512], ["C", 0.8333, 0.0, 0.4512], ["C", 0.6667, 0.1667, 0.4512], ["C", 0.8333, 0.5, 0.4512], ["C", 0.0, 0.8333, 0.4512], ["C", 0.0, 0.3333, 0.4512], ["Si", 0.1667, 0.6667, 0.412], ["Si", 0.3333, 0.0, 0.412], ["Si", 0.1667, 0.1667, 0.412], ["Si", 0.3333, 0.5, 0.412], ["Si", 0.5, 0.8333, 0.412], ["Si", 0.5, 0.3333, 0.412], ["Si", 0.6667, 0.6667, 0.412], ["Si", 0.8333, 0.0, 0.412], ["Si", 0.6667, 0.1667, 0.412], ["Si", 0.8333, 0.5, 0.412], ["Si", 0.0, 0.8333, 0.412], ["Si", 0.0, 0.3333, 0.412], ["C", 1.0, 0.5, 0.3991], ["C", 0.1667, 0.8333, 0.3991], ["C", 0.0, 0.0, 0.3991], ["C", 0.1667, 0.3333, 0.3991], ["C", 0.3333, 0.6667, 0.3991], ["C", 0.3333, 0.1667, 0.3991], ["C", 0.5, 0.5, 0.3991], ["C", 0.6667, 0.8333, 0.3991], ["C", 0.5, 1.0, 0.3991], ["C", 0.6667, 0.3333, 0.3991], ["C", 0.8333, 0.6667, 0.3991], ["C", 0.8333, 0.1667, 0.3991], ["Si", 1.0, 0.5, 0.3598], ["Si", 0.1667, 0.8333, 0.3598], ["Si", 0.0, 0.0, 0.3598], ["Si", 0.1667, 0.3333, 0.3598], ["Si", 0.3333, 0.6667, 0.3598], ["Si", 0.3333, 0.1667, 0.3598], ["Si", 0.5, 0.5, 0.3598], ["Si", 0.6667, 0.8333, 0.3598], ["Si", 0.5, 1.0, 0.3598], ["Si", 0.6667, 0.3333, 0.3598], ["Si", 0.8333, 0.6667, 0.3598], ["Si", 0.8333, 0.1667, 0.3598], ["C", 0.1667, 0.6667, 0.3467], ["C", 0.3333, 0.0, 0.3467], ["C", 0.1667, 0.1667, 0.3467], ["C", 0.3333, 0.5, 0.3467], ["C", 0.5, 0.8333, 0.3467], ["C", 0.5, 0.3333, 0.3467], ["C", 0.6667, 0.6667, 0.3467], ["C", 0.8333, 0.0, 0.3467], ["C", 0.6667, 0.1667, 0.3467], ["C", 0.8333, 0.5, 0.3467], ["C", 0.0, 0.8333, 0.3467], ["C", 0.0, 0.3333, 0.3467], ["H", 0.1667, 0.6667, 0.3245], ["H", 0.3333, 0.0, 0.3245], ["H", 0.1667, 0.1667, 0.3245], ["H", 0.3333, 0.5, 0.3245], ["H", 0.5, 0.8333, 0.3245], ["H", 0.5, 0.3333, 0.3245], ["H", 0.6667, 0.6667, 0.3245], ["H", 0.8333, 0.0, 0.3245], ["H", 0.6667, 0.1667, 0.3245], ["H", 0.8333, 0.5, 0.3245], ["H", 0.0, 0.8333, 0.3245], ["H", 0.0, 0.3333, 0.3245], ["Si", 0.9979, 0.4998, 0.0008], ["Si", 0.1618, 0.8286, 0.999], ["Si", 0.9998, 0.0041, 0.9996], ["Si", 0.165, 0.3308, 0.999], ["Si", 0.3372, 0.6691, 0.0003], ["Si", 0.3352, 0.17, 0.0005], ["Si", 0.4979, 0.4948, 0.0004], ["Si", 0.6631, 0.834, 0.0006], ["Si", 0.4999, 0.9952, 0.9998], ["Si", 0.6615, 0.3325, 0.0004], ["Si", 0.8334, 0.6658, 0.0003], ["Si", 0.8368, 0.1669, 0.9997], ["C", 0.1671, 0.6663, 0.0125], ["C", 0.3311, 0.9972, 0.0108], ["C", 0.1677, 0.1653, 0.0135], ["C", 0.3331, 0.4997, 0.012], ["C", 0.4996, 0.8331, 0.0149], ["C", 0.4991, 0.3323, 0.015], ["C", 0.6662, 0.6661, 0.0116], ["C", 0.8318, 0.9986, 0.0133], ["C", 0.6667, 0.1661, 0.0113], ["C", 0.8305, 0.4985, 0.0133], ["C", 0.9992, 0.8349, 0.0121], ["C", 0.9992, 0.3353, 0.0132], ["Si", 0.1671, 0.6666, 0.0521], ["Si", 0.3322, 0.9989, 0.0516], ["Si", 0.167, 0.1664, 0.0521], ["Si", 0.333, 0.4996, 0.0518], ["Si", 0.5, 0.8334, 0.0529], ["Si", 0.4995, 0.3332, 0.053], ["Si", 0.6667, 0.6665, 0.0519], ["Si", 0.833, 0.9997, 0.0522], ["Si", 0.667, 0.1665, 0.0517], ["Si", 0.8323, 0.4992, 0.0524], ["Si", 0.0002, 0.8343, 0.0519], ["Si", 0.9998, 0.3338, 0.0521], ["C", 0.1667, 0.5, 0.0652], ["C", 0.3333, 0.8333, 0.0652], ["C", 0.1667, 1.0, 0.0652], ["C", 0.3333, 0.3333, 0.0652], ["C", 0.5, 0.6667, 0.0652], ["C", 0.5, 0.1667, 0.0652], ["C", 0.6667, 0.5, 0.0652], ["C", 0.8333, 0.8333, 0.0652], ["C", 0.6667, 1.0, 0.0652], ["C", 0.8333, 0.3333, 0.0652], ["C", 0.0, 0.6667, 0.0652], ["C", 0.0, 0.1667, 0.0652], ["Si", 0.1667, 0.5, 0.1045], ["Si", 0.3333, 0.8333, 0.1045], ["Si", 0.1667, 1.0, 0.1045], ["Si", 0.3333, 0.3333, 0.1045], ["Si", 0.5, 0.6667, 0.1045], ["Si", 0.5, 0.1667, 0.1045], ["Si", 0.6667, 0.5, 0.1045], ["Si", 0.8333, 0.8333, 0.1045], ["Si", 0.6667, 1.0, 0.1045], ["Si", 0.8333, 0.3333, 0.1045], ["Si", 0.0, 0.6667, 0.1045], ["Si", 0.0, 0.1667, 0.1045], ["C", 0.1667, 0.6667, 0.1176], ["C", 0.3333, 0.0, 0.1176], ["C", 0.1667, 0.1667, 0.1176], ["C", 0.3333, 0.5, 0.1176], ["C", 0.5, 0.8333, 0.1176], ["C", 0.5, 0.3333, 0.1176], ["C", 0.6667, 0.6667, 0.1176], ["C", 0.8333, 0.0, 0.1176], ["C", 0.6667, 0.1667, 0.1176], ["C", 0.8333, 0.5, 0.1176], ["C", 0.0, 0.8333, 0.1176], ["C", 0.0, 0.3333, 0.1176], ["Si", 0.1667, 0.6667, 0.1568], ["Si", 0.3333, 0.0, 0.1568], ["Si", 0.1667, 0.1667, 0.1568], ["Si", 0.3333, 0.5, 0.1568], ["Si", 0.5, 0.8333, 0.1568], ["Si", 0.5, 0.3333, 0.1568], ["Si", 0.6667, 0.6667, 0.1568], ["Si", 0.8333, 0.0, 0.1568], ["Si", 0.6667, 0.1667, 0.1568], ["Si", 0.8333, 0.5, 0.1568], ["Si", 0.0, 0.8333, 0.1568], ["Si", 0.0, 0.3333, 0.1568], ["C", 1.0, 0.5, 0.1697], ["C", 0.1667, 0.8333, 0.1697], ["C", 0.0, 0.0, 0.1697], ["C", 0.1667, 0.3333, 0.1697], ["C", 0.3333, 0.6667, 0.1697], ["C", 0.3333, 0.1667, 0.1697], ["C", 0.5, 0.5, 0.1697], ["C", 0.6667, 0.8333, 0.1697], ["C", 0.5, 1.0, 0.1697], ["C", 0.6667, 0.3333, 0.1697], ["C", 0.8333, 0.6667, 0.1697], ["C", 0.8333, 0.1667, 0.1697], ["Si", 1.0, 0.5, 0.2091], ["Si", 0.1667, 0.8333, 0.2091], ["Si", 0.0, 0.0, 0.2091], ["Si", 0.1667, 0.3333, 0.2091], ["Si", 0.3333, 0.6667, 0.2091], ["Si", 0.3333, 0.1667, 0.2091], ["Si", 0.5, 0.5, 0.2091], ["Si", 0.6667, 0.8333, 0.2091], ["Si", 0.5, 1.0, 0.2091], ["Si", 0.6667, 0.3333, 0.2091], ["Si", 0.8333, 0.6667, 0.2091], ["Si", 0.8333, 0.1667, 0.2091], ["C", 0.1667, 0.6667, 0.2221], ["C", 0.3333, 0.0, 0.2221], ["C", 0.1667, 0.1667, 0.2221], ["C", 0.3333, 0.5, 0.2221], ["C", 0.5, 0.8333, 0.2221], ["C", 0.5, 0.3333, 0.2221], ["C", 0.6667, 0.6667, 0.2221], ["C", 0.8333, 0.0, 0.2221], ["C", 0.6667, 0.1667, 0.2221], ["C", 0.8333, 0.5, 0.2221], ["C", 0.0, 0.8333, 0.2221], ["C", 0.0, 0.3333, 0.2221], ["H", 0.1667, 0.6667, 0.2444], ["H", 0.3333, 0.0, 0.2444], ["H", 0.1667, 0.1667, 0.2444], ["H", 0.3333, 0.5, 0.2444], ["H", 0.5, 0.8333, 0.2444], ["H", 0.5, 0.3333, 0.2444], ["H", 0.6667, 0.6667, 0.2444], ["H", 0.8333, 0.0, 0.2444], ["H", 0.6667, 0.1667, 0.2444], ["H", 0.8333, 0.5, 0.2444], ["H", 0.0, 0.8333, 0.2444], ["H", 0.0, 0.3333, 0.2444], ["O", 0.5005, 0.9685, 0.966], ["O", 0.1716, 0.5793, 0.6364], ["O", 0.1431, 0.7975, 0.7439], ["P", 0.0515, 0.8761, 0.7462], ["P", 0.9928, 0.3019, 0.9086], ["P", 0.5484, 0.5443, 0.7746], ["N", 0.8923, 0.7413, 0.8797], ["O", 0.8204, 0.3554, 0.7972], ["P", 0.7838, 0.3742, 0.7661], ["O", 0.8846, 0.1307, 0.679], ["O", 0.6311, 0.8877, 0.7701], ["N", 0.681, 0.0819, 0.8039], ["P", 0.0881, 0.0012, 0.6238], ["P", 0.9799, 0.654, 0.886], ["N", 0.0938, 0.0168, 0.86], ["O", 0.3642, 0.6974, 0.9665], ["O", 0.6704, 0.1533, 0.6455], ["P", 0.4823, 0.7572, 0.7602], ["O", 0.6151, 0.285, 0.7648], ["O", 0.3662, 0.195, 0.9666], ["O", 0.1937, 0.2283, 0.8233], ["O", 0.8879, 0.7653, 0.7355], ["O", 0.6884, 0.7095, 0.6469], ["N", 0.897, 0.4992, 0.8725], ["P", 0.4729, 0.3904, 0.6268], ["O", 0.1568, 0.3024, 0.6819], ["O", 0.9892, 0.5245, 0.9664], ["P", 0.0087, 0.1726, 0.953], ["P", 0.8336, 0.7417, 0.7045], ["P", 0.7957, 0.9894, 0.6948], ["O", 0.8015, 0.1561, 0.6007], ["O", 0.2073, 0.0256, 0.6018], ["O", 0.524, 0.4448, 0.7452], ["O", 0.7675, 0.0325, 0.7244], ["N", 0.1461, 0.3057, 0.9653], ["O", 0.861, 0.1628, 0.9661], ["P", 0.7457, 0.9879, 0.7939], ["P", 0.2705, 0.7385, 0.6234], ["P", 0.0707, 0.4294, 0.6221], ["N", 0.4412, 0.6075, 0.7718], ["O", 0.6993, 0.6402, 0.7818], ["O", 0.9939, 0.0228, 0.9654], ["P", 0.7149, 0.2254, 0.8182], ["O", 0.3438, 0.3867, 0.6458], ["P", 0.872, 0.3443, 0.8732], ["N", 0.9884, 0.1612, 0.9205], ["O", 0.0212, 0.8771, 0.7787], ["O", 0.35, 0.1597, 0.7575], ["O", 0.8566, 0.6636, 0.9656], ["O", 0.1356, 0.7543, 0.8789], ["N", 0.1584, 0.7488, 0.796], ["O", 0.308, 0.178, 0.6794], ["O", 0.3538, 0.6972, 0.6012], ["O", 0.1449, 0.563, 0.7574], ["O", 0.5085, 0.7749, 0.7272], ["O", 0.1024, 0.0113, 0.7316], ["O", 0.6716, 0.2963, 0.6015], ["P", 0.0133, 0.2919, 0.6906], ["O", 0.8049, 0.9197, 0.8112], ["O", 0.383, 0.2661, 0.6058], ["O", 0.6664, 0.8105, 0.601], ["O", 0.8083, 0.6784, 0.6027], ["O", 0.4226, 0.6185, 0.6835], ["O", 0.0725, 0.4432, 0.9221], ["O", 0.812, 0.2595, 0.7479], ["P", 0.5011, 0.8319, 0.9519], ["O", 0.4971, 0.3348, 0.9224], ["O", 0.37, 0.8082, 0.7638], ["P", 0.6784, 0.6873, 0.6171], ["O", 0.9913, 0.3193, 0.643], ["O", 0.862, 0.5179, 0.7548], ["O", 0.8114, 0.2592, 0.8446], ["O", 0.9689, 0.641, 0.9222], ["P", 0.5288, 0.2936, 0.8542], ["O", 0.8786, 0.6649, 0.6865], ["O", 0.6373, 0.336, 0.9665], ["O", 0.0135, 0.3241, 0.8747], ["O", 0.9714, 0.0012, 0.6033], ["O", 0.5439, 0.4333, 0.8476], ["P", 0.2153, 0.121, 0.8376], ["O", 0.1303, 0.1499, 0.64], ["O", 0.2193, 0.004, 0.8143], ["O", 0.0145, 0.235, 0.7248], ["O", 0.6013, 0.2518, 0.8751], ["O", 0.1273, 0.7946, 0.9641], ["O", 0.8885, 0.0957, 0.7702], ["O", 0.6366, 0.8323, 0.9667], ["O", 0.0398, 0.8798, 0.6425], ["P", 0.0024, 0.8529, 0.8592], ["O", 0.9885, 0.7867, 0.8283], ["O", 0.8184, 0.2608, 0.9016], ["O", 0.4998, 0.4693, 0.9666], ["O", 0.1711, 0.7738, 0.6044], ["O", 0.9825, 0.4703, 0.6017], ["P", 0.2442, 0.2445, 0.663], ["O", 0.5821, 0.2382, 0.8231], ["P", 0.6685, 0.1591, 0.6157], ["P", 0.8803, 0.1651, 0.7434], ["P", 0.1032, 0.8527, 0.804], ["O", 0.3601, 0.1624, 0.8528], ["O", 0.4713, 0.388, 0.7905], ["P", 0.9882, 0.6562, 0.9529], ["O", 0.5016, 0.831, 0.9221], ["O", 0.1605, 0.3836, 0.6025], ["O", 0.6641, 0.6843, 0.7084], ["O", 0.8822, 0.9105, 0.6951], ["O", 0.3547, 0.8412, 0.6447], ["O", 0.5817, 0.3882, 0.6444], ["O", 0.9818, 0.4072, 0.6939], ["P", 0.1891, 0.7096, 0.7662], ["P", 0.4719, 0.3015, 0.7631], ["N", 0.5315, 0.5329, 0.6055], ["P", 0.544, 0.7227, 0.6994], ["P", 0.4987, 0.3334, 0.9522], ["O", 0.5314, 0.0267, 0.6013], ["O", 0.6415, 0.8842, 0.6844]]}, "definitions": "The barrier for holes is the channel's valence edge less the insulator's, and that for electrons is the insulator's conduction edge less the channel's. By our own rule, the glass's valence edge passes over one filled level for every 20 anions, which in oxides usually puts it 0.2 to 0.7 eV under the highest, and with nitrogen can put it further. Its conduction edge passes over up to as many empty levels that are spread over fewer than ten atoms.", "run_times": ["r²SCAN and HSE06 on the channel's crystal (8 atoms): 8 s on 16 vCPUs (Intel Xeon).", "melt, quench and vibrations of the glass with PET-MAD, 6 runs (115 atoms): 1,892 to 2,780 s each on 4 vCPUs (AMD EPYC).", "r²SCAN relaxation of the glass in the DFT code, 4 runs (115 atoms): 360 to 850 s each on 16 vCPUs (AMD EPYC, Intel Xeon).", "levels of the glass in the DFT code, once with HSE06 and twice with dielectric-dependent PBE0, 4 runs (115 atoms): 270 to 405 s each on 16 vCPUs (AMD EPYC).", "r²SCAN relaxation of the glass in the DFT code, with no result, 2 runs: 661 to 1,967 s each on 16 vCPUs (AMD EPYC).", "melt and quench of the insulator on the channel with PET-MAD, 10 runs (284 atoms): 868 to 2,137 s each on 16 vCPUs (AMD EPYC, Intel Xeon).", "r²SCAN relaxation of the stack in the DFT code, 10 runs (380 atoms): 439 to 1,037 s each on 16 vCPUs (Intel Xeon)."]}